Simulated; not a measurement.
{"formula": "InNbO3", "space_group": "R-3", "property": "relaxed structure and formation energy", "method": {"name": "r²SCAN+rVV10", "program": "dft", "known_error": "On layered crystals in our tests, it missed measured formation enthalpies by 0.08 eV per atom and volumes by 1.9% on average. Its competing phases and elements may have used one too. Put on one zero, their energies agreed within 0.13 meV per atom in nine of ten, but about one magnetic run in fifty ended in another state."}, "notes": ["The hull is built from a list of measured and predicted phases of these elements, in the same method. Most of those were relaxed by a learned potential and then loosely by DFT, which in a few left the potential's cell as it was.", "In our tests the cohesive energies of 22 transition metals missed by 0.4 eV per atom on average, and a compound carries its elements' errors in proportion.", "The formation energy is relative to fcc In, bcc Nb and O₂ molecules.", "Our list of phases has no other structure of this formula, so none was compared.", "The gap of an oxide of Zn, Cd, In or tetravalent Sn in r²SCAN+rVV10 is often half the real one."], "caution": "Some of these results are doubtful; see the notes after them.", "structure": {"cell": {"a": 5.273, "c": 20.936}, "sites": [["In", "6c", 0, 0, 0.1206], ["Nb", "6c", 0, 0, 0.3418], ["O", "18f", 0.0033, 0.3739, 0.9478]], "relaxed_in": "r²SCAN+rVV10", "before_relaxation": {"source": "a calculated one from the Open Quantum Materials Database", "space_group": "R-3", "cell": {"a": 5.448, "c": 18.048}, "sites": [["In", "6c", 0, 0, 0.1373], ["Nb", "6c", 0, 0, 0.3451], ["O", "18f", 0.0067, 0.4079, 0.9359]]}}, "values": {"formation_energy_eV_per_atom": -2.307, "energy_above_hull_meV_per_atom": 87, "cohesive_energy_eV_per_atom": 5.9, "band_gap_eV": 0.67, "gap_is_direct": false, "least_direct_gap_eV": 1.17, "density_g_per_cm3": 5.05, "volume_Å3_per_atom": 16.81, "magnetic_order": "none", "dimensions_of_bonding": 2, "is_polar": false, "nearest_neighbours_Å": {"Nb–O": 1.91, "In–O": 2.43}, "neighbours": {"In": "3 O at 2.43 Å [InO₃ trigonal pyramid]", "Nb": "6 O (3 at 1.91 and 3 at 2.08 Å) [NbO₆ octahedron, angles 80 to 99°]", "O": "2 Nb at 1.91 and 2.08 Å (100° apart) and 1 In at 2.43 Å"}, "shortest_distances_of_other_pairs_Å": {"Nb–Nb": 3.07, "In–In": 3.6, "In–Nb": 3.84}, "lowest_mixture_of_other_formulas": [{"formula": "Nb2O5", "space_group": "C2/c", "share_of_atoms": 0.467, "formation_energy_eV_per_atom": -2.932, "structure_is_from": "the Materials Project"}, {"formula": "InNbO4", "space_group": "P2/c", "share_of_atoms": 0.4, "formation_energy_eV_per_atom": -2.563, "structure_is_from": "the Materials Project"}, {"formula": "In", "share_of_atoms": 0.133}], "energy_above_that_mixture_meV_per_atom": 87}, "notes_on_the_results": {"notes": ["DFT reaches this structure both by itself and after a learned potential has taken the relaxation's first steps. No distortion of lower symmetry was looked for, except any that an order of spins or orbitals brings, so the crystal may be unstable against one.", "With a gap as narrow as this crystal's, r²SCAN+rVV10 can put the wrong valley lowest, as it does in Ge.", "The crystal's relaxation moved far from the starting structure.", "Through its 3 O, In shares corners with 6 Nb. Through its 6 O, Nb shares edges with 3 Nb, and corners with 6 In.", "The strongest bonds, judged by their lengths, form layers, and the shortest contact between those is In–In at 3.60 Å.", "No lower state came from starting with parallel or opposed spins.", "The band gap is indirect, from Γ to a point near k = (0.25, 0.32, 1.47). The least direct gap lies at Γ. Here k is in the reciprocal axes of the conventional cell."]}, "run_times": {"relaxation_and_ground_state": ["The learned potential PET-MAD, first guess at the structure, which DFT may not use (10 atoms): 17 s on 4 vCPUs (Intel Xeon).", "r²SCAN+rVV10 single point, 6 runs (10 atoms): from 5 s (81 k-points, spin-polarised) to 12 s (256 k-points) on 4 vCPUs, summing to 43 s.", "r²SCAN+rVV10 relaxation, 2 runs (10 atoms, 8 steps): 14 s (81 k-points) and 15 s (50 k-points) on 4 vCPUs.", "r²SCAN+rVV10 relaxation, 2 runs (10 atoms): 5 s (128 k-points, 4 steps) and 8 s (81 k-points, 6 steps) on 16 vCPUs (AMD EPYC).", "r²SCAN+rVV10 relaxation (10 atoms, 245 k-points, 2 steps): 3 s on one H100 GPU.", "r²SCAN+rVV10 single point with band energies (10 atoms, 196 k-points, bands at 113 k-points): 4 s on 16 vCPUs (AMD EPYC).", "r²SCAN+rVV10 single point with band energies, 2 runs (10 atoms, 196 k-points): 10 s (bands at 33 k-points) and 18 s (bands at 15 k-points) on 4 vCPUs (Intel Xeon).", "Together these used 12 vCPU-minutes and 3 s of an H100."]}}